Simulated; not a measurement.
{"material": "amorphous SiO₂/largely crystalline HfO₂ with an oxide layer of 75% Sn and 25% Li", "family": "dipole layers between amorphous silica and largely crystalline hafnia", "design": {"dopant": "Sn", "codopant": "Li", "share": 25}, "added_cations_1e14_per_cm2": {"Li": 1.81, "Sn": 5.44}, "method": "Learned potentials made this structure. NEP89 quenched the two films, and PET-MAD relaxed them, and then, with every mass set to 25 u, melted the middle of the stack at 5000 K, held it at 3200 K for 4.5 ps, cooled it to 1400 K in 9 ps and then to 100 K, and relaxed it. r²SCAN at 500 eV (PAW, Γ point, dipole correction) then relaxed it for up to 12 steps, towards 0.12 eV/Å. Atoms tagged 0 stayed where the potentials put them, and those tagged 2 moved as one body. The undoped stacks' and crystalline oxides' values were calculated beforehand in the DFT code, with the same PAW files. A threshold shift is the vacuum step of a blank, which is the same stack with a layer of HfO₂, less this stack's.", "check_against_measurements": "This method missed its check: for six elements, differences between mean shifts were 0.32 V off, where 0.25 was allowed and predicting no change gives 0.44. That supports a large change's direction, and not its size. The other quantities are unchecked. No measured shift was compared for Li. No measured shift was compared for Sn.", "limits": "There is no silicon channel, gate metal or fixed charge, and the layer was put at the interface by hand. The potentials have no explicit long-range electrostatics. PET-MAD's energies favour large dipoles more than r²SCAN's do, so it probably exaggerates differences between layers. The slab's free faces can set its gap. The melt's height is fixed by an assumed volume for each oxide, which the added thickness mostly repeats.", "note": "This is one small glass. Its step scatters from glass to glass by 0.6 to 1.2 V, depending on the layer, so only the mean of many is a prediction. A state's shares are as the DFT code divides it among the atoms, and another division would give other shares.", "zero_of_the_shifts": "The blank only adds HfO₂ to HfO₂, which should shift nothing, yet its vacuum step lies 0.26 ± 0.05 V from that of the stack with no layer, for an unknown cause. So the zero of these shifts is unsure by about that much, and those from the blank were mostly more negative than the measured ones.", "threshold_shift_of_all_cells_V": {"mean": -0.307, "standard_error": 0.076, "cells": 122, "mean_from_the_stack_with_no_layer": -0.059}, "r2SCAN": {"vacuum_step_hafnia_less_silica_eV": -1.782, "slab_gap_eV": 2.841, "highest_filled_state_shares": {"O": 0.95, "Si": 0.03, "Hf": 0.0, "Sn": 0.02, "Li": 0.0}, "lowest_empty_state_shares": {"O": 0.58, "Si": 0.01, "Hf": 0.13, "Sn": 0.28, "Li": 0.0}, "threshold_shift_V": 0.897, "largest_force_left_eV_per_angstrom": 0.12, "dopants": {"Li": {"effective_coordination_number": 3.52, "oxygen_bond_angstrom": 2.015, "share_of_its_oxygens_on_Si": 0.75, "share_of_its_oxygens_on_Hf": 0.25}, "Sn": {"effective_coordination_number": 4.73, "oxygen_bond_angstrom": 2.011, "share_of_its_oxygens_on_Si": 0.4, "share_of_its_oxygens_on_Hf": 0.56}}, "Si_O_Si_bridges": 41, "oxygens_on_one_Si": 14, "O_O_bonds": 0}, "structure_from_the_learned_potentials": {"cell_angstrom": [10.5, 10.5, 29.0], "elements": "O Si O O O O Si O O O Si O O Si O O Si Si Si O O Si O O O Si Si O Si O O O Si O O Si Si O O Si O Si O Si O O O O Si Si O O Si O O Si O O Si O O O O O O O Si O O O Si O O O Hf O O O O O Hf O O Hf O O Hf O O O Hf O O O Hf O O O Hf O Hf O O O O O O O O O O O Hf O O Hf Hf Hf O O Hf O O Hf Hf Hf Hf Hf Hf Hf O O O Hf Hf Hf O O O O O O Hf O O O O O O O O O Sn O Sn Sn O Sn Li O O O Li Sn Sn", "tags": "010010001011001101110100101100110100100110001000000100100001011101101111112212221112112212212112212111222112122222112122222121222111111121111212111111111111111111111", "positions_angstrom": [[7.891, 5.193, 6.479], [9.194, 1.981, 10.79], [6.822, 0.282, 8.209], [1.609, 0.13, 8.16], [2.116, 1.283, 10.289], [0.536, 1.276, 6.038], [8.693, 3.921, 7.144], [8.406, 7.182, 8.181], [9.794, 8.529, 19.181], [0.491, 7.145, 8.073], [9.608, 4.624, 10.08], [7.817, 1.684, 10.003], [2.058, 3.404, 5.53], [9.74, 7.282, 9.119], [9.336, 6.191, 10.252], [7.083, 9.087, 10.229], [4.563, 2.6, 8.418], [0.454, 9.265, 13.492], [5.504, 1.514, 13.047], [6.165, 2.968, 13.108], [5.439, 8.671, 7.912], [1.182, 8.217, 10.814], [3.94, 5.146, 5.391], [1.858, 6.798, 5.8], [9.076, 3.582, 11.191], [4.308, 0.776, 6.089], [3.245, 5.55, 14.246], [1.101, 9.332, 11.984], [6.03, 9.64, 9.063], [7.02, 7.79, 6.006], [4.918, 6.887, 10.368], [4.112, 1.352, 12.187], [7.302, 1.797, 8.475], [10.323, 8.556, 9.926], [4.41, 7.724, 5.645], [0.564, 7.515, 6.477], [5.337, 6.709, 11.997], [9.622, 7.086, 5.849], [4.414, 2.258, 5.341], [3.184, 2.152, 11.134], [9.516, 1.192, 12.136], [1.221, 1.483, 8.962], [6.127, 2.892, 8.516], [3.434, 6.524, 6.127], [10.04, 1.217, 16.2], [3.928, 3.719, 7.463], [5.436, 10.142, 5.732], [4.317, 1.161, 7.681], [8.194, 6.815, 6.6], [3.628, 3.622, 5.874], [8.135, 2.38, 7.191], [5.078, 1.167, 14.606], [0.884, 2.815, 6.459], [3.536, 6.479, 7.736], [10.224, 1.666, 9.53], [1.424, 10.497, 6.538], [8.848, 4.271, 8.704], [2.868, 0.084, 5.801], [5.616, 8.594, 6.296], [0.69, 4.38, 10.051], [0.703, 9.109, 6.219], [4.07, 6.244, 12.956], [6.412, 0.286, 12.438], [4.967, 10.078, 10.238], [10.112, 3.799, 6.37], [4.044, 2.775, 9.902], [3.538, 6.79, 9.453], [1.507, 2.741, 7.975], [2.551, 8.053, 9.862], [5.652, 8.29, 12.369], [6.043, 9.557, 11.443], [2.968, 5.398, 9.999], [8.743, 3.321, 14.064], [8.348, 0.514, 18.198], [10.129, 0.649, 22.13], [8.382, 10.033, 21.843], [5.122, 0.99, 17.777], [6.63, 9.711, 23.655], [8.38, 7.309, 21.651], [8.377, 2.06, 21.644], [8.39, 7.043, 19.483], [3.112, 3.621, 19.8], [6.467, 3.912, 15.858], [4.879, 8.564, 23.232], [6.886, 8.498, 19.414], [1.666, 9.104, 18.407], [1.378, 8.565, 23.236], [1.378, 4.787, 21.846], [0.979, 6.83, 11.562], [4.878, 10.034, 21.84], [8.378, 3.311, 23.23], [4.577, 3.575, 17.701], [8.379, 4.784, 21.843], [8.014, 6.036, 17.829], [1.802, 7.881, 16.164], [3.13, 2.018, 23.599], [3.133, 7.27, 23.608], [6.537, 5.713, 12.379], [6.629, 5.898, 22.134], [4.917, 6.055, 18.031], [10.22, 10.165, 17.93], [10.205, 8.614, 16.522], [4.876, 4.786, 21.844], [6.626, 7.27, 23.603], [6.628, 2.019, 23.597], [3.115, 6.449, 19.929], [7.942, 6.289, 14.849], [4.875, 7.311, 21.648], [3.257, 0.974, 19.821], [4.876, 2.06, 21.643], [10.125, 2.017, 23.602], [1.378, 10.035, 21.843], [3.128, 0.649, 22.128], [1.375, 7.313, 21.653], [1.613, 6.47, 17.844], [8.446, 2.042, 19.567], [8.38, 8.563, 23.234], [1.116, 7.466, 19.506], [3.127, 9.711, 23.656], [1.375, 2.062, 21.646], [4.877, 3.311, 23.229], [10.13, 9.71, 23.659], [10.126, 7.268, 23.612], [6.56, 9.983, 18.105], [10.128, 5.901, 22.137], [1.275, 2.452, 19.564], [1.377, 3.313, 23.232], [6.63, 0.648, 22.128], [3.127, 5.901, 22.136], [3.209, 10.477, 17.821], [1.313, 1.057, 18.032], [6.595, 6.061, 20.078], [6.509, 0.914, 20.004], [7.255, 4.526, 13.918], [5.08, 7.39, 19.552], [4.892, 2.248, 19.459], [6.628, 4.459, 23.657], [10.16, 6.133, 20.041], [3.07, 1.604, 16.29], [6.839, 3.286, 19.006], [0.845, 0.237, 14.078], [10.128, 4.458, 23.659], [3.07, 5.015, 18.303], [3.127, 4.459, 23.659], [2.461, 3.272, 11.983], [2.964, 9.457, 16.135], [3.1, 6.461, 15.6], [4.576, 9.06, 18.526], [3.958, 4.186, 14.751], [1.011, 2.974, 14.524], [1.228, 8.115, 14.332], [1.612, 3.674, 17.758], [4.723, 2.722, 15.798], [10.2, 0.8, 19.997], [8.58, 8.062, 15.338], [1.829, 5.085, 11.643], [9.979, 3.265, 19.399], [6.505, 4.788, 17.686], [2.949, 0.285, 14.653], [1.802, 5.322, 13.602], [7.286, 9.039, 16.53], [9.337, 8.987, 13.736], [2.067, 4.449, 8.762], [1.196, 2.365, 16.329], [10.01, 1.8, 13.977]]}, "structure_after_r2SCAN": {"cell_angstrom": [10.5, 10.5, 29.0], "elements": "O Si O O O O Si O O O Si O O Si O O Si Si Si O O Si O O O Si Si O Si O O O Si O O Si Si O O Si O Si O Si O O O O Si Si O O Si O O Si O O Si O O O O O O O Si O O O Si O O O Hf O O O O O Hf O O Hf O O Hf O O O Hf O O O Hf O O O Hf O Hf O O O O O O O O O O O Hf O O Hf Hf Hf O O Hf O O Hf Hf Hf Hf Hf Hf Hf O O O Hf Hf Hf O O O O O O Hf O O O O O O O O O Sn O Sn Sn O Sn Li O O O Li Sn Sn", "tags": "010010001011001101110100101100110100100110001000000100100001011101101111112212221112112212212112212111222112122222112122222121222111111121111212111111111111111111111", "positions_angstrom": [[7.891, 5.193, 6.479], [9.197, 1.986, 10.723], [6.822, 0.282, 8.209], [1.609, 0.13, 8.16], [2.081, 1.394, 10.327], [0.536, 1.276, 6.038], [8.693, 3.921, 7.144], [8.406, 7.182, 8.181], [9.977, 8.987, 18.792], [0.491, 7.145, 8.073], [9.641, 4.634, 10.053], [7.8, 1.717, 9.997], [2.058, 3.404, 5.53], [9.74, 7.282, 9.119], [9.36, 6.196, 10.265], [7.1, 9.109, 10.212], [4.563, 2.6, 8.418], [0.598, 9.455, 13.203], [5.648, 1.704, 12.878], [6.169, 3.211, 12.758], [5.439, 8.671, 7.912], [1.223, 8.325, 10.629], [3.94, 5.146, 5.391], [1.858, 6.798, 5.8], [9.119, 3.585, 11.172], [4.308, 0.776, 6.089], [3.313, 5.704, 14.122], [1.251, 9.518, 11.708], [6.03, 9.64, 9.063], [7.02, 7.79, 6.006], [4.922, 7.069, 10.28], [4.114, 1.433, 12.256], [7.302, 1.797, 8.475], [10.287, 8.614, 9.851], [4.41, 7.724, 5.645], [0.564, 7.515, 6.477], [5.386, 6.869, 11.872], [9.622, 7.086, 5.849], [4.414, 2.258, 5.341], [3.196, 2.234, 11.153], [9.504, 1.138, 12.025], [1.221, 1.483, 8.962], [6.127, 2.892, 8.516], [3.434, 6.524, 6.127], [10.242, 1.502, 15.856], [3.928, 3.719, 7.463], [5.436, 10.142, 5.732], [4.317, 1.161, 7.681], [8.194, 6.815, 6.6], [3.628, 3.622, 5.874], [8.135, 2.38, 7.191], [5.541, 1.402, 14.486], [0.884, 2.815, 6.459], [3.536, 6.479, 7.736], [10.203, 1.665, 9.464], [1.424, 10.497, 6.538], [8.848, 4.271, 8.704], [2.868, 0.084, 5.801], [5.616, 8.594, 6.296], [0.728, 4.415, 10.037], [0.703, 9.109, 6.219], [4.178, 6.358, 12.874], [6.509, 0.452, 12.271], [4.98, 10.141, 10.218], [10.112, 3.799, 6.37], [4.058, 2.79, 9.9], [3.551, 6.867, 9.387], [1.507, 2.741, 7.975], [2.562, 8.149, 9.674], [5.664, 8.431, 12.352], [6.084, 9.661, 11.401], [3.026, 5.49, 10.011], [8.667, 3.272, 13.946], [8.497, 0.905, 17.713], [10.302, 1.09, 21.618], [8.555, 10.473, 21.332], [5.303, 1.458, 17.257], [6.803, 10.151, 23.143], [8.553, 7.75, 21.14], [8.55, 2.5, 21.132], [8.569, 7.52, 18.986], [3.226, 4.093, 19.29], [6.551, 4.354, 15.451], [5.052, 9.004, 22.721], [7.06, 8.951, 18.917], [1.851, 9.488, 17.904], [1.551, 9.006, 22.724], [1.551, 5.227, 21.334], [1.038, 6.967, 11.429], [5.051, 10.474, 21.329], [8.551, 3.751, 22.718], [4.765, 3.996, 17.319], [8.552, 5.225, 21.332], [8.175, 6.58, 17.265], [1.945, 8.205, 15.827], [3.303, 2.459, 23.088], [3.306, 7.71, 23.096], [6.632, 5.902, 12.105], [6.802, 6.339, 21.623], [5.121, 6.51, 17.527], [10.405, 10.601, 17.5], [10.368, 8.91, 16.172], [5.05, 5.226, 21.333], [6.798, 7.711, 23.091], [6.801, 2.459, 23.086], [3.301, 6.911, 19.393], [8.208, 6.45, 14.433], [5.048, 7.751, 21.136], [3.453, 1.401, 19.327], [5.05, 2.5, 21.132], [10.298, 2.458, 23.091], [1.551, 10.475, 21.331], [3.301, 1.09, 21.617], [1.548, 7.753, 21.142], [1.632, 6.83, 17.447], [8.617, 2.462, 19.051], [8.553, 9.003, 22.722], [1.262, 7.896, 19.057], [3.3, 10.152, 23.144], [1.548, 2.502, 21.134], [5.05, 3.751, 22.718], [10.303, 10.15, 23.147], [10.299, 7.708, 23.1], [6.735, 10.387, 17.56], [10.301, 6.341, 21.626], [1.471, 2.908, 19.037], [1.55, 3.753, 22.72], [6.804, 1.088, 21.616], [3.3, 6.341, 21.625], [3.37, 10.844, 17.295], [1.528, 1.471, 17.56], [6.784, 6.493, 19.553], [6.676, 1.377, 19.508], [7.422, 4.694, 13.565], [5.251, 7.835, 19.047], [5.044, 2.685, 18.993], [6.801, 4.899, 23.146], [10.3, 6.563, 19.553], [3.23, 1.851, 15.757], [7.066, 3.742, 18.5], [1.014, 0.408, 13.811], [10.301, 4.898, 23.148], [3.218, 5.489, 17.709], [3.3, 4.899, 23.148], [2.581, 3.436, 11.96], [3.187, 9.718, 15.675], [3.227, 6.579, 15.524], [4.775, 9.508, 18.036], [3.853, 4.263, 14.604], [0.927, 3.191, 14.018], [1.387, 8.279, 14.0], [1.816, 4.067, 17.196], [4.965, 2.96, 15.546], [10.37, 1.22, 19.483], [8.764, 8.212, 15.04], [1.837, 5.201, 11.599], [10.158, 3.681, 18.867], [6.701, 5.264, 17.243], [3.056, 0.524, 14.119], [1.834, 5.577, 13.536], [7.456, 9.342, 16.064], [9.491, 9.184, 13.456], [2.216, 4.402, 8.793], [1.439, 2.742, 15.795], [10.005, 1.838, 13.8]]}, "run_times": ["melt and quench of 2 cells with the learned potential PET-MAD, 64 runs (165 atoms): 2,043 to 7,352 s each on 4 vCPUs (AMD EPYC, Intel Xeon).", "r²SCAN relaxation, 126 runs (165 atoms): 115 to 735 s each on 16 vCPUs (AMD EPYC, Intel Xeon).", "HSE06 single point, 3 runs (165 atoms): 440 to 572 s each on 16 vCPUs (AMD EPYC)."]}